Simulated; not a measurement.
{"formula": "EuTaO4", "space_group": "P2/c", "property": "band gap", "method": {"name": "HSE06, without phonons or spin–orbit coupling", "program": "dft", "known_error": "We have no test on trivalent europium, whose empty 4f level may set the gap, and in our tests on three chalcogenides of divalent europium, whose gaps start from 4f levels, HSE06 was 1 to 1.5 eV narrower than the measured gap."}, "notes": ["Spin–orbit coupling, which is left out, splits a partly filled f shell, and may change this gap markedly.", "Coordinates of k are in the reciprocal axes of the conventional cell.", "The remaining notes are on the crystal's structure and ground state.", "r²SCAN puts Eu's filled 4f levels too high, which narrows the gap of a compound of divalent Eu or closes it, and its volume can be 5% too small. It also binds trivalent Eu too weakly, by about 0.6 eV for each Eu atom beyond its usual error, in our test against measurement.", "r²SCAN can choose the wrong magnetic order, or give one to a crystal that really has none."], "caution": "The crystal's structure or ground state is in some doubt; see the notes after the results.", "structure": {"cell": {"a": 5.193, "b": 5.51, "c": 5.362, "beta": 96.54}, "sites": [["Eu", "2e", 0, 0.2358, 0.25], ["Ta", "2f", 0.5, 0.6925, 0.25], ["O", "4g", 0.2563, 0.0855, 0.6035], ["O", "4g", 0.2722, 0.4391, 0.9913]], "relaxed_in": "r²SCAN", "starting_structure": "a calculated one from the Materials Project"}, "values": {"band_gap_eV": 3.5, "gap_type": "indirect", "valence_top_at": "Γ", "conduction_bottom_at": "zone-boundary point k = (0, 0.5, 0.5)", "least_direct_gap_eV": 3.54, "least_direct_gap_at": "Γ", "band_gap_with_spin_orbit_eV": null}, "ground_state": {"method": "r²SCAN", "program": "dft", "energy_above_hull_meV_per_atom": 0, "band_gap_eV": 0.78, "band_gap_with_spin_orbit_eV": 0.51, "magnetic_order": "antiferromagnetic", "kind_of_order_is_decided_in_this_method": false}, "notes_on_the_results": {"notes": ["HSE06 with spin–orbit coupling isn't set up here for magnets. The change that the coupling makes in r²SCAN would leave a gap of 3.23 eV, but what it does to this partly filled shell there needn't hold in HSE06.", "The remaining notes are on the crystal's structure and ground state.", "Its Eu has a moment of about 6 μB, which marks it as trivalent, or nearly so. The real trivalent ion has no moment in its ground state, since its orbital moment, which is left out here, cancels its spin. r²SCAN also puts its one empty majority-spin 4f level at or just above the Fermi level, which closes any real gap or makes it far too narrow.", "The magnetic order is undecided, since the lowest states are too close to rank with confidence.", "The gap depends on the order: in r²SCAN and on the same k-points, another state, with a net moment of 6.0 μB per formula unit, has a gap that is 0.19 eV narrower."]}, "run_times": {"this_property": ["HSE06 single point with band energies (12 atoms, 54 k-points, bands at 10 k-points, spin-polarised): 64 s on 16 vCPUs (AMD EPYC)."]}}